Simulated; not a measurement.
{"material": "amorphous Ge₈Se₆₅Te₂₇", "family": "infrared chalcogenide glasses", "design": {"base": "Se", "second": "Ge", "second_percent": 8, "third": "Te", "third_percent": 27, "fourth": null, "fourth_percent": 0}, "nominal_atomic_percent": {"Ge": 8.0, "Se": 65.0, "Te": 27.0}, "method": "A learned potential (a NEP) made 4 melts of about 100 atoms at 1400 K. The DFT code then cooled them on r²SCAN+rVV10's own forces, from 1200 to 300 K at 14 K/ps under 0.3 GPa, at Γ, with large-core PAW datasets, a cutoff of 300 eV, a smearing of 0.15 eV, steps of 10 fs and a loose convergence of the electrons. It then relaxed the atoms and the volume at 0 K, with its usual datasets. The load was chosen to bring six trial glasses near their measured densities when a learned potential cooled them. So fast a quench leaves more disorder than a real glass has, and the composition may really crystallise or unmix. The DFT code calculated the cells in r²SCAN+rVV10 at Γ, without spin. A cell counts as relaxed if no force is over 0.15 eV/Å. A learned potential proposes how the ions follow a strain or a field, and directions in which it slides are pinned. That can leave one cell's modulus a fifth too high. The moduli are Voigt's averages, an upper bound. Neighbours are counted within 0.4 Å of the sum of their covalent radii but not across four-membered rings, and their means are over the atoms. The mean bond length averages each kind of bond's median. The formation energy is from the elements' crystals, in the same build and at the same cutoff but on their own k-meshes, with no correction. The electrons' responses are plain r²SCAN's. ε∞ and the Born charges are by perturbation theory, on a shifted 2×2×2 mesh. The spectrum is the DFT code's, of independent electrons on a 2×2×2 mesh, with the empty bands raised by HSE06's shift. Tauc's line is fitted where α is 100,000 to 400,000 per cm. The index is at 1550 nm, from that spectrum alone. The index leaves out the defects' absorption, below the Tauc gap or under 0.25 eV in r²SCAN. From that cut up to the foot of the range of Tauc's fit, or to 0.2 eV above the cut if that is higher, ε₂ is capped by a curve of Tauc's form, (1 − cut/E)², which is scaled to meet the spectrum there, so that ε₂ falls to zero with no step. That shape is a choice. The index's standard error holds the cut and the cap still. A nearly gapless cell's index can be a fifth from the others'. In plain r²SCAN the mean gap of the cells is 0.86 eV at Γ, but 0.77 eV on the spectrum's mesh, so a gap at Γ can overstate a cell's band gap.", "check_against_measurements": "None of these values has been checked against measurements.", "density_g_per_cm3": {"mean": 4.69, "standard_error": 0.051, "cells": 4}, "youngs_modulus_gpa": null, "refractive_index": {"mean": 3.017, "standard_error": 0.074, "cells": 4}, "static_dielectric_constant": {"mean": 12.365, "standard_error": 0.718, "cells": 3}, "tauc_gap_ev": {"mean": 1.2, "standard_error": 0.06, "cells": 4}, "mean_coordination": {"mean": 2.21, "standard_error": 0.017, "cells": 4}, "mean_bond_length_angstrom": {"mean": 2.481, "standard_error": 0.006, "cells": 4}, "formation_energy_ev_per_atom": {"mean": 0.021, "standard_error": 0.006, "cells": 4}, "reuss_lower_bound_on_youngs_modulus_gpa": null, "neighbours": {"Ge": {"Se": {"number": 3.594, "median_distance_angstrom": 2.388}, "Te": {"number": 0.344, "median_distance_angstrom": 2.628}}, "Se": {"Ge": {"number": 0.442, "median_distance_angstrom": 2.388}, "Se": {"number": 0.9, "median_distance_angstrom": 2.359}, "Te": {"number": 0.662, "median_distance_angstrom": 2.568}}, "Te": {"Ge": {"number": 0.102, "median_distance_angstrom": 2.628}, "Se": {"number": 1.593, "median_distance_angstrom": 2.568}, "Te": {"number": 0.5, "median_distance_angstrom": 2.795}}}, "spectrum": {"note": "Near and below the gap it includes the defect states that so fast a quench leaves. There one cell's transition can dominate, and so coarse a mesh can exaggerate it. Points that those lowest transitions dominate are left out.", "photon_energy_ev": [0.2, 1.2, 1.7, 2.2, 2.7, 3.2, 3.7, 4.2], "epsilon_2": [0.0, 0.589, 2.719, 6.593, 9.337, 10.448, 9.926, 8.006]}, "each_cells_hse06_gap_between_levels_at_gamma_ev": [0.511, 1.601, 1.462, 1.383], "hse06_shift_of_the_spectrum_ev": 0.459, "each_cells_refractive_index": [3.213, 2.89, 2.92, 3.037], "notes_on_the_results": {"why_null": "Values of youngs_modulus_gpa and reuss_lower_bound_on_youngs_modulus_gpa that aren't known to be sound are left out.", "remarks": ["Cell 1 gave no response to a field. Its gap in r²SCAN is under 0.25 eV, at Γ or on a 2×2×2 mesh, which is too narrow for a response to a field.", "Cell 2 gave no elastic constants. They came out unstable, which this method's noise can cause.", "HSE06's highest filled and lowest empty levels at Γ may be a defect's.", "HSE06's shift is how much further apart it puts the six levels on each side of the gap, on average, than r²SCAN does.", "Tauc's line is fitted to the cells' mean r²SCAN spectrum of independent electrons, raised by HSE06's shift, where α is 100,000 to 400,000 cm⁻¹.", "The cells that have a spectrum have a mean density of 4.690 g/cm³.", "The index depends on the place and the shape of its cut. With a linear ramp from 0.2 eV below the cut to 0.2 eV above it, in place of the cap, it would be 3.033."]}, "run_times": ["melt and quench on a learned NEP in LAMMPS, and an anneal on PET-MAD-S 1.6, of which only 4 hot melts are used here, 6 runs (100 atoms): 1,018 to 1,848 s each on 4 vCPUs (AMD EPYC).", "r²SCAN+rVV10 dynamics in the DFT code, for one of a quench's four stages, 16 runs (100 atoms): 173 to 280 s each on one H100.", "r²SCAN+rVV10 relaxation, 4 runs (100 atoms): 310 to 757 s each on 8 vCPUs (Intel Xeon).", "r²SCAN optical spectrum and HSE06 levels in the DFT code, 4 runs (100 atoms): 139 to 216 s each on 16 vCPUs (AMD EPYC, Intel Xeon).", "r²SCAN+rVV10 elastic constants in the DFT code, with the ions' moves proposed by the learned potential PET-MAD-S 1.6, 3 runs (100 atoms): 228 to 501 s each on 16 vCPUs (AMD EPYC).", "elastic constants in the DFT code, with no result: 278 s on 16 vCPUs (Intel Xeon).", "r²SCAN response to a field in the DFT code, 3 runs (100 atoms): 24 to 26 s each on one H100.", "r²SCAN+rVV10 force constants in the DFT code, along moves proposed by the learned potential PET-MAD-S 1.6, 3 runs (100 atoms): 147 to 159 s each on 16 vCPUs (AMD EPYC)."]}